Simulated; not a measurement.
{"formula": "Ti2VAuN", "space_group": "P4/mmm", "property": "plasma frequency and Fermi velocity", "method": {"name": "r²SCAN", "program": "The DFT code and BoltzTraP2 26.3.1", "known_error": "In our tests on 28 metals, its plasma frequencies missed the measured ones by 13% in the median and were mostly too high, most of all in the magnets Fe and FeSn, at 1.7 and 2.6 times the measured."}, "notes": ["BoltzTraP2 interpolated the bands from 354 irreducible k-points. The sums over the Fermi surface are at 300 K, without spin–orbit coupling. The plasma frequency is Drude's, unscreened. All electrons are taken to have one mean free path λ, which isn't calculated. Correlations that make electrons heavier are left out.", "These are the figures of the magnetic order that is given, and can change much with that order.", "The remaining notes are on the crystal's structure and ground state.", "r²SCAN can give a metal moments that are too large, or that the real one lacks, and can choose the wrong order."], "values": {"plasma_frequency_eV": 2.74, "rms_fermi_velocity_1e5_m_per_s": 2.82, "resistivity_times_mean_free_path_1e-16_ohm_m2": 20.2, "lowest_plasma_frequency_eV": 2.64, "highest_plasma_frequency_eV": 2.92, "resistivity_times_mean_free_path_along_best_axis_1e-16_ohm_m2": 17.0, "resistivity_times_mean_free_path_along_worst_axis_1e-16_ohm_m2": 22.2}, "structure": {"cell": {"a": 4.119, "c": 3.995}, "sites": [["Ti", "2e", 0, 0.5, 0.5], ["V", "1a", 0, 0, 0], ["Au", "1c", 0.5, 0.5, 0], ["N", "1b", 0, 0, 0.5]], "relaxed_in": "r²SCAN", "starting_structure": "a calculated one from the Alexandria database"}, "ground_state": {"method": "r²SCAN", "program": "dft", "energy_above_hull_meV_per_atom": 0, "magnetic_order": "antiferromagnetic"}, "notes_on_the_results": {"notes": ["The plasma frequency is 2.64 eV in the ab plane and 2.92 along c, with a root mean square of 2.74. On their own k-mesh, these sums have 0.49 states per eV and atom at the Fermi level.", "The resistivity times λ is 22.2 × 10⁻¹⁶ Ω m² in the ab plane and 17.0 along c, with a harmonic mean of 20.2."]}, "run_times": {"this_property": ["r²SCAN single point with band energies, 5 runs (10 atoms, 648 k-points, spin-polarised): from 13 s (bands at 65 k-points) to 29 s (bands at 320 k-points) on 16 vCPUs (AMD EPYC), summing to 1.7 min.", "BoltzTraP2, band interpolation and Boltzmann transport, 3 runs (10 atoms, 8 bands): from 4 s (65 irreducible k-points) to 8 s (354 irreducible k-points) on 4 vCPUs (Intel Xeon), summing to 18 s.", "Together these used 28 vCPU-minutes."]}}